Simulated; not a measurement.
{"series": "on several surfaces: first SiH₂(NHtBu)₂ binds at X–H and loses NHtBu as tBuNH₂; and in this step H₂O replaces the grafted group's NHtBu with OH, releasing tBuNH₂", "what_changes": "the surface", "about": "These values are gathered from the members' own records, and the series may have further members that aren't given here. A pair of members is compared in the methods that have both. The methods disagree on it if two put it in opposite orders, each by more than any stated margin, and it's otherwise too close to tell if one is within that margin. Signs are counted likewise. A percentage is null where the mean size is within the margin. Agreement between methods doesn't show that they're right.", "quantities": [{"quantity": "the barrier from the lowest earlier minimum on the surface to the saddle, in eV", "methods_and_checks": [{"for": ["amorphous InGaZnO₄ with 6.9 OH per nm²", "hydroxylated monoclinic HfO₂(-111), with 2.3 terminal OH and 2.3 bridging OH per nm²"], "about": "Plane-wave PAW DFT on slabs in the DFT code, with no zero-point terms. A learned potential proposed the structures, r²SCAN+rVV10 converged them, and any other method is a single point on those. This sort of step missed our check against measurements. Against 4 measured apparent activation energies, of silanes with silica's OH and of water with Al–CH₃, with zero-point terms added, r²SCAN+rVV10 was off by 0.27 eV on average (31% of their mean size), and too low in 2. On the same structures the error was 0.26 eV (30%) in HSE06-D3(BJ), 0.28 eV (33%) in rev-vdW-DF2, 0.48 eV (56%) in RPBE. Of 5 differences over 0.3 eV between those cases, r²SCAN+rVV10 had the right sign in 3, and was off by 0.45 eV (55%) on average. One reference was measured in supercritical CO₂, and one is our slope through two measured rates. No barrier of a metal precursor, or on a nitride, was checked. As a rough test of energies, one molecule's ligand exchanges in r²SCAN+rVV10 released this share of a whole cycle's measured heat, which includes the film's condensation: 72% for Al₂O₃. RPBE has no dispersion term, so can put a state that dispersion binds, as it does a large adsorbed molecule, far too high. The methods' agreement is therefore also counted without it."}, {"for": ["amorphous SiO₂ with 4.1 OH per nm²", "α-cristobalite SiO₂(101) with 4.9 single silanols per nm²"], "about": "Plane-wave PAW DFT on slabs in the DFT code, with no zero-point terms. A learned potential proposed the structures, r²SCAN+rVV10 converged them, and any other method is a single point on those. This sort of step missed our check against measurements. Against 4 measured apparent activation energies, of silanes with silica's OH and of water with Al–CH₃, with zero-point terms added, r²SCAN+rVV10 was off by 0.27 eV on average (31% of their mean size), and too low in 2. On the same structures the error was 0.26 eV (30%) in HSE06-D3(BJ), 0.28 eV (33%) in rev-vdW-DF2, 0.48 eV (56%) in RPBE. Of 5 differences over 0.3 eV between those cases, r²SCAN+rVV10 had the right sign in 3, and was off by 0.45 eV (55%) on average. One reference was measured in supercritical CO₂, and one is our slope through two measured rates. No barrier of a metal precursor, or on a nitride, was checked. As a rough test of energies, one molecule's ligand exchanges in r²SCAN+rVV10 released this share of a whole cycle's measured heat, which includes the film's condensation: 72% for Al₂O₃. RPBE has no dispersion term, so can put a state that dispersion binds, as it does a large adsorbed molecule, far too high. The methods' agreement is therefore also counted without it. A value “on a cluster” is a hybrid's on the slab, corrected to the named method on a cluster that is cut from it, and so isn't independent of that hybrid's."}], "members": [{"member": "amorphous InGaZnO₄ with 6.9 OH per nm²", "note": "It lies at whichever site of one amorphous patch its own search chose, so a difference from another member can be that of their sites.", "r²SCAN+rVV10": 0.45, "HSE06-D3(BJ)": 0.53, "rev-vdW-DF2": 0.41, "RPBE": 0.6, "ωB97M-V": 0.57}, {"member": "amorphous SiO₂ with 4.1 OH per nm²", "note": "Its own record lists a doubt. It lies at whichever site of one amorphous patch its own search chose, so a difference from another member can be that of their sites.", "r²SCAN+rVV10": 0.25, "CCSD(T) on a cluster": 0.29, "HSE06-D3(BJ)": 0.31, "rev-vdW-DF2": 0.25, "RPBE": 0.34, "ωB97M-V": 0.27}, {"member": "hydroxylated monoclinic HfO₂(-111), with 2.3 terminal OH and 2.3 bridging OH per nm²", "note": "Its own record lists a doubt. It counts from the gas bound at another site.", "r²SCAN+rVV10": 2.02, "HSE06-D3(BJ)": 2.05, "rev-vdW-DF2": 1.89, "RPBE": 1.93, "ωB97M-V": 2.1}, {"member": "α-cristobalite SiO₂(101) with 4.9 single silanols per nm²", "note": "Only a part of the step has a saddle."}], "agreement": {"margin": 0.03, "all methods but RPBE and CCSD(T) on a cluster": {"on_each_member's_sign": {"agree": 3, "disagree": 0}, "on_each_pair's_order": {"agree": 3, "disagree": 0}}, "all methods": {"on_each_member's_sign": {"agree": 3, "disagree": 0}, "on_each_pair's_order": {"agree": 3, "disagree": 0}}, "HSE06-D3(BJ) against r²SCAN+rVV10": {"on_each_member's_sign": {"agree": 3, "disagree": 0}, "on_each_pair's_order": {"agree": 3, "disagree": 0}, "mean_difference": 0.0567, "mean_absolute_difference_as_percent_of_the_mean_size": 6.2, "mean_absolute_difference_in_changes_between_members_as_percent_of_their_mean_size": 2.8}, "rev-vdW-DF2 against r²SCAN+rVV10": {"on_each_member's_sign": {"agree": 3, "disagree": 0}, "on_each_pair's_order": {"agree": 3, "disagree": 0}, "mean_difference": -0.0567, "mean_absolute_difference_as_percent_of_the_mean_size": 6.3, "mean_absolute_difference_in_changes_between_members_as_percent_of_their_mean_size": 7.3}, "ωB97M-V against r²SCAN+rVV10": {"on_each_member's_sign": {"agree": 3, "disagree": 0}, "on_each_pair's_order": {"agree": 3, "disagree": 0}, "mean_difference": 0.0733, "mean_absolute_difference_as_percent_of_the_mean_size": 8.1, "mean_absolute_difference_in_changes_between_members_as_percent_of_their_mean_size": 5.6}, "RPBE against r²SCAN+rVV10": {"on_each_member's_sign": {"agree": 3, "disagree": 0}, "on_each_pair's_order": {"agree": 3, "disagree": 0}, "mean_difference": 0.05, "mean_absolute_difference_as_percent_of_the_mean_size": 12.1, "mean_absolute_difference_in_changes_between_members_as_percent_of_their_mean_size": 13.6}}}, {"quantity": "the largest rise on the whole way from the reactants to the products, any desorption included, in eV", "methods_and_checks": [{"for": ["amorphous InGaZnO₄ with 6.9 OH per nm²", "hydroxylated monoclinic HfO₂(-111), with 2.3 terminal OH and 2.3 bridging OH per nm²"], "about": "Plane-wave PAW DFT on slabs in the DFT code, with no zero-point terms. A learned potential proposed the structures, r²SCAN+rVV10 converged them, and any other method is a single point on those. This sort of step missed our check against measurements. Against 4 measured apparent activation energies, of silanes with silica's OH and of water with Al–CH₃, with zero-point terms added, r²SCAN+rVV10 was off by 0.27 eV on average (31% of their mean size), and too low in 2. On the same structures the error was 0.26 eV (30%) in HSE06-D3(BJ), 0.28 eV (33%) in rev-vdW-DF2, 0.48 eV (56%) in RPBE. Of 5 differences over 0.3 eV between those cases, r²SCAN+rVV10 had the right sign in 3, and was off by 0.45 eV (55%) on average. One reference was measured in supercritical CO₂, and one is our slope through two measured rates. No barrier of a metal precursor, or on a nitride, was checked. As a rough test of energies, one molecule's ligand exchanges in r²SCAN+rVV10 released this share of a whole cycle's measured heat, which includes the film's condensation: 72% for Al₂O₃. RPBE has no dispersion term, so can put a state that dispersion binds, as it does a large adsorbed molecule, far too high. The methods' agreement is therefore also counted without it."}, {"for": ["amorphous SiO₂ with 4.1 OH per nm²", "α-cristobalite SiO₂(101) with 4.9 single silanols per nm²"], "about": "Plane-wave PAW DFT on slabs in the DFT code, with no zero-point terms. A learned potential proposed the structures, r²SCAN+rVV10 converged them, and any other method is a single point on those. This sort of step missed our check against measurements. Against 4 measured apparent activation energies, of silanes with silica's OH and of water with Al–CH₃, with zero-point terms added, r²SCAN+rVV10 was off by 0.27 eV on average (31% of their mean size), and too low in 2. On the same structures the error was 0.26 eV (30%) in HSE06-D3(BJ), 0.28 eV (33%) in rev-vdW-DF2, 0.48 eV (56%) in RPBE. Of 5 differences over 0.3 eV between those cases, r²SCAN+rVV10 had the right sign in 3, and was off by 0.45 eV (55%) on average. One reference was measured in supercritical CO₂, and one is our slope through two measured rates. No barrier of a metal precursor, or on a nitride, was checked. As a rough test of energies, one molecule's ligand exchanges in r²SCAN+rVV10 released this share of a whole cycle's measured heat, which includes the film's condensation: 72% for Al₂O₃. RPBE has no dispersion term, so can put a state that dispersion binds, as it does a large adsorbed molecule, far too high. The methods' agreement is therefore also counted without it. A value “on a cluster” is a hybrid's on the slab, corrected to the named method on a cluster that is cut from it, and so isn't independent of that hybrid's."}], "members": [{"member": "amorphous InGaZnO₄ with 6.9 OH per nm²", "note": "It lies at whichever site of one amorphous patch its own search chose, so a difference from another member can be that of their sites.", "r²SCAN+rVV10": 0.61, "HSE06-D3(BJ)": 0.6, "rev-vdW-DF2": 0.48, "RPBE": 0.6, "ωB97M-V": 0.63}, {"member": "amorphous SiO₂ with 4.1 OH per nm²", "note": "Its own record lists a doubt. It lies at whichever site of one amorphous patch its own search chose, so a difference from another member can be that of their sites.", "r²SCAN+rVV10": 0.27, "CCSD(T) on a cluster": 0.29, "HSE06-D3(BJ)": 0.33, "rev-vdW-DF2": 0.25, "RPBE": 0.45, "ωB97M-V": 0.27}, {"member": "hydroxylated monoclinic HfO₂(-111), with 2.3 terminal OH and 2.3 bridging OH per nm²", "note": "Its own record lists a doubt. It counts from the gas bound at another site.", "r²SCAN+rVV10": 2.02, "HSE06-D3(BJ)": 2.05, "rev-vdW-DF2": 1.89, "RPBE": 1.93, "ωB97M-V": 2.1}, {"member": "α-cristobalite SiO₂(101) with 4.9 single silanols per nm²", "note": "Its own record lists a doubt.", "r²SCAN+rVV10": 0.89, "CCSD(T) on a cluster": 0.79, "HSE06-D3(BJ)": 0.9, "rev-vdW-DF2": 0.89, "RPBE": 0.74, "ωB97M-V": 0.79}], "agreement": {"margin": 0.03, "all methods but RPBE and CCSD(T) on a cluster": {"on_each_member's_sign": {"agree": 4, "disagree": 0}, "on_each_pair's_order": {"agree": 6, "disagree": 0}}, "all methods": {"on_each_member's_sign": {"agree": 4, "disagree": 0}, "on_each_pair's_order": {"agree": 6, "disagree": 0}}, "HSE06-D3(BJ) against r²SCAN+rVV10": {"on_each_member's_sign": {"agree": 4, "disagree": 0}, "on_each_pair's_order": {"agree": 6, "disagree": 0}, "mean_difference": 0.0225, "mean_absolute_difference_as_percent_of_the_mean_size": 2.9, "mean_absolute_difference_in_changes_between_members_as_percent_of_their_mean_size": 4.2}, "rev-vdW-DF2 against r²SCAN+rVV10": {"on_each_member's_sign": {"agree": 4, "disagree": 0}, "on_each_pair's_order": {"agree": 6, "disagree": 0}, "mean_difference": -0.07, "mean_absolute_difference_as_percent_of_the_mean_size": 7.4, "mean_absolute_difference_in_changes_between_members_as_percent_of_their_mean_size": 9.0}, "ωB97M-V against r²SCAN+rVV10": {"on_each_member's_sign": {"agree": 4, "disagree": 0}, "on_each_pair's_order": {"agree": 6, "disagree": 0}, "mean_difference": 0.0, "mean_absolute_difference_as_percent_of_the_mean_size": 5.3, "mean_absolute_difference_in_changes_between_members_as_percent_of_their_mean_size": 10.1}, "RPBE against r²SCAN+rVV10": {"on_each_member's_sign": {"agree": 4, "disagree": 0}, "on_each_pair's_order": {"agree": 6, "disagree": 0}, "mean_difference": -0.0175, "mean_absolute_difference_as_percent_of_the_mean_size": 11.3, "mean_absolute_difference_in_changes_between_members_as_percent_of_their_mean_size": 19.3}, "CCSD(T) on a cluster against r²SCAN+rVV10": {"on_each_member's_sign": {"agree": 2, "disagree": 0}, "on_each_pair's_order": {"agree": 1, "disagree": 0}, "mean_difference": -0.04, "mean_absolute_difference_as_percent_of_the_mean_size": 10.3, "mean_absolute_difference_in_changes_between_members_as_percent_of_their_mean_size": 19.4}}}, {"quantity": "the saddle's energy from the gas, in eV", "methods_and_checks": [{"for": ["amorphous InGaZnO₄ with 6.9 OH per nm²", "hydroxylated monoclinic HfO₂(-111), with 2.3 terminal OH and 2.3 bridging OH per nm²"], "about": "Plane-wave PAW DFT on slabs in the DFT code, with no zero-point terms. A learned potential proposed the structures, r²SCAN+rVV10 converged them, and any other method is a single point on those. This sort of step missed our check against measurements. Against 4 measured apparent activation energies, of silanes with silica's OH and of water with Al–CH₃, with zero-point terms added, r²SCAN+rVV10 was off by 0.27 eV on average (31% of their mean size), and too low in 2. On the same structures the error was 0.26 eV (30%) in HSE06-D3(BJ), 0.28 eV (33%) in rev-vdW-DF2, 0.48 eV (56%) in RPBE. Of 5 differences over 0.3 eV between those cases, r²SCAN+rVV10 had the right sign in 3, and was off by 0.45 eV (55%) on average. One reference was measured in supercritical CO₂, and one is our slope through two measured rates. No barrier of a metal precursor, or on a nitride, was checked. As a rough test of energies, one molecule's ligand exchanges in r²SCAN+rVV10 released this share of a whole cycle's measured heat, which includes the film's condensation: 72% for Al₂O₃. RPBE has no dispersion term, so can put a state that dispersion binds, as it does a large adsorbed molecule, far too high. The methods' agreement is therefore also counted without it."}, {"for": ["amorphous SiO₂ with 4.1 OH per nm²", "α-cristobalite SiO₂(101) with 4.9 single silanols per nm²"], "about": "Plane-wave PAW DFT on slabs in the DFT code, with no zero-point terms. A learned potential proposed the structures, r²SCAN+rVV10 converged them, and any other method is a single point on those. This sort of step missed our check against measurements. Against 4 measured apparent activation energies, of silanes with silica's OH and of water with Al–CH₃, with zero-point terms added, r²SCAN+rVV10 was off by 0.27 eV on average (31% of their mean size), and too low in 2. On the same structures the error was 0.26 eV (30%) in HSE06-D3(BJ), 0.28 eV (33%) in rev-vdW-DF2, 0.48 eV (56%) in RPBE. Of 5 differences over 0.3 eV between those cases, r²SCAN+rVV10 had the right sign in 3, and was off by 0.45 eV (55%) on average. One reference was measured in supercritical CO₂, and one is our slope through two measured rates. No barrier of a metal precursor, or on a nitride, was checked. As a rough test of energies, one molecule's ligand exchanges in r²SCAN+rVV10 released this share of a whole cycle's measured heat, which includes the film's condensation: 72% for Al₂O₃. RPBE has no dispersion term, so can put a state that dispersion binds, as it does a large adsorbed molecule, far too high. The methods' agreement is therefore also counted without it. A value “on a cluster” is a hybrid's on the slab, corrected to the named method on a cluster that is cut from it, and so isn't independent of that hybrid's."}], "members": [{"member": "amorphous InGaZnO₄ with 6.9 OH per nm²", "note": "It lies at whichever site of one amorphous patch its own search chose, so a difference from another member can be that of their sites.", "r²SCAN+rVV10": -0.26, "HSE06-D3(BJ)": -0.1, "rev-vdW-DF2": -0.19, "RPBE": 0.44, "ωB97M-V": -0.07}, {"member": "amorphous SiO₂ with 4.1 OH per nm²", "note": "Its own record lists a doubt. It lies at whichever site of one amorphous patch its own search chose, so a difference from another member can be that of their sites.", "r²SCAN+rVV10": -0.25, "CCSD(T) on a cluster": -0.13, "HSE06-D3(BJ)": -0.16, "rev-vdW-DF2": -0.2, "RPBE": 0.21, "ωB97M-V": -0.15}, {"member": "hydroxylated monoclinic HfO₂(-111), with 2.3 terminal OH and 2.3 bridging OH per nm²", "note": "Its own record lists a doubt.", "r²SCAN+rVV10": 0.62, "HSE06-D3(BJ)": 0.75, "rev-vdW-DF2": 0.67, "RPBE": 1.25, "ωB97M-V": 0.73}, {"member": "α-cristobalite SiO₂(101) with 4.9 single silanols per nm²", "note": "Only a part of the step has a saddle."}], "agreement": {"margin": 0.03, "all methods but RPBE and CCSD(T) on a cluster": {"on_each_member's_sign": {"agree": 3, "disagree": 0}, "on_each_pair's_order": {"agree": 2, "disagree": 0, "too_close_to_tell": 1}}, "all methods": {"on_each_member's_sign": {"agree": 1, "disagree": 2}, "on_each_pair's_order": {"agree": 2, "disagree": 0, "too_close_to_tell": 1}}, "HSE06-D3(BJ) against r²SCAN+rVV10": {"on_each_member's_sign": {"agree": 3, "disagree": 0}, "on_each_pair's_order": {"agree": 2, "disagree": 0, "too_close_to_tell": 1}, "mean_difference": 0.127, "mean_absolute_difference_as_percent_of_the_mean_size": 33.6, "mean_absolute_difference_in_changes_between_members_as_percent_of_their_mean_size": 8.0}, "rev-vdW-DF2 against r²SCAN+rVV10": {"on_each_member's_sign": {"agree": 3, "disagree": 0}, "on_each_pair's_order": {"agree": 2, "disagree": 0, "too_close_to_tell": 1}, "mean_difference": 0.0567, "mean_absolute_difference_as_percent_of_the_mean_size": 15.0, "mean_absolute_difference_in_changes_between_members_as_percent_of_their_mean_size": 2.3}, "ωB97M-V against r²SCAN+rVV10": {"on_each_member's_sign": {"agree": 3, "disagree": 0}, "on_each_pair's_order": {"agree": 2, "disagree": 0, "too_close_to_tell": 1}, "mean_difference": 0.133, "mean_absolute_difference_as_percent_of_the_mean_size": 35.4, "mean_absolute_difference_in_changes_between_members_as_percent_of_their_mean_size": 10.2}, "RPBE against r²SCAN+rVV10": {"on_each_member's_sign": {"agree": 1, "disagree": 2}, "on_each_pair's_order": {"agree": 2, "disagree": 0, "too_close_to_tell": 1}, "mean_difference": 0.597, "mean_absolute_difference_as_percent_of_the_mean_size": 158.4, "mean_absolute_difference_in_changes_between_members_as_percent_of_their_mean_size": 27.3}}}, {"quantity": "the adsorption energy, in eV", "methods_and_checks": [{"for": ["amorphous InGaZnO₄ with 6.9 OH per nm²", "hydroxylated monoclinic HfO₂(-111), with 2.3 terminal OH and 2.3 bridging OH per nm²"], "about": "Plane-wave PAW DFT on slabs in the DFT code, with no zero-point terms. A learned potential proposed the structures, r²SCAN+rVV10 converged them, and any other method is a single point on those. This sort of step missed our check against measurements. Against 4 measured apparent activation energies, of silanes with silica's OH and of water with Al–CH₃, with zero-point terms added, r²SCAN+rVV10 was off by 0.27 eV on average (31% of their mean size), and too low in 2. On the same structures the error was 0.26 eV (30%) in HSE06-D3(BJ), 0.28 eV (33%) in rev-vdW-DF2, 0.48 eV (56%) in RPBE. Of 5 differences over 0.3 eV between those cases, r²SCAN+rVV10 had the right sign in 3, and was off by 0.45 eV (55%) on average. One reference was measured in supercritical CO₂, and one is our slope through two measured rates. No barrier of a metal precursor, or on a nitride, was checked. As a rough test of energies, one molecule's ligand exchanges in r²SCAN+rVV10 released this share of a whole cycle's measured heat, which includes the film's condensation: 72% for Al₂O₃. RPBE has no dispersion term, so can put a state that dispersion binds, as it does a large adsorbed molecule, far too high. The methods' agreement is therefore also counted without it."}, {"for": ["amorphous SiO₂ with 4.1 OH per nm²", "α-cristobalite SiO₂(101) with 4.9 single silanols per nm²"], "about": "Plane-wave PAW DFT on slabs in the DFT code, with no zero-point terms. A learned potential proposed the structures, r²SCAN+rVV10 converged them, and any other method is a single point on those. This sort of step missed our check against measurements. Against 4 measured apparent activation energies, of silanes with silica's OH and of water with Al–CH₃, with zero-point terms added, r²SCAN+rVV10 was off by 0.27 eV on average (31% of their mean size), and too low in 2. On the same structures the error was 0.26 eV (30%) in HSE06-D3(BJ), 0.28 eV (33%) in rev-vdW-DF2, 0.48 eV (56%) in RPBE. Of 5 differences over 0.3 eV between those cases, r²SCAN+rVV10 had the right sign in 3, and was off by 0.45 eV (55%) on average. One reference was measured in supercritical CO₂, and one is our slope through two measured rates. No barrier of a metal precursor, or on a nitride, was checked. As a rough test of energies, one molecule's ligand exchanges in r²SCAN+rVV10 released this share of a whole cycle's measured heat, which includes the film's condensation: 72% for Al₂O₃. RPBE has no dispersion term, so can put a state that dispersion binds, as it does a large adsorbed molecule, far too high. The methods' agreement is therefore also counted without it. A value “on a cluster” is a hybrid's on the slab, corrected to the named method on a cluster that is cut from it, and so isn't independent of that hybrid's."}], "members": [{"member": "amorphous InGaZnO₄ with 6.9 OH per nm²", "note": "It lies at whichever site of one amorphous patch its own search chose, so a difference from another member can be that of their sites.", "r²SCAN+rVV10": -0.71, "HSE06-D3(BJ)": -0.64, "rev-vdW-DF2": -0.6, "RPBE": -0.15, "ωB97M-V": -0.65}, {"member": "amorphous SiO₂ with 4.1 OH per nm²", "note": "Its own record lists a doubt. It lies at whichever site of one amorphous patch its own search chose, so a difference from another member can be that of their sites.", "r²SCAN+rVV10": -0.5, "CCSD(T) on a cluster": -0.42, "HSE06-D3(BJ)": -0.47, "rev-vdW-DF2": -0.45, "RPBE": -0.14, "ωB97M-V": -0.43}, {"member": "hydroxylated monoclinic HfO₂(-111), with 2.3 terminal OH and 2.3 bridging OH per nm²", "note": "Its own record lists a doubt.", "r²SCAN+rVV10": -1.4, "HSE06-D3(BJ)": -1.3, "rev-vdW-DF2": -1.22, "RPBE": -0.67, "ωB97M-V": -1.37}, {"member": "α-cristobalite SiO₂(101) with 4.9 single silanols per nm²", "note": "Its own record lists a doubt.", "r²SCAN+rVV10": -0.76, "CCSD(T) on a cluster": -0.69, "HSE06-D3(BJ)": -0.75, "rev-vdW-DF2": -0.72, "RPBE": -0.36, "ωB97M-V": -0.68}], "agreement": {"margin": 0.03, "all methods but RPBE and CCSD(T) on a cluster": {"on_each_member's_sign": {"agree": 4, "disagree": 0}, "on_each_pair's_order": {"agree": 5, "disagree": 0, "too_close_to_tell": 1}}, "all methods": {"on_each_member's_sign": {"agree": 4, "disagree": 0}, "on_each_pair's_order": {"agree": 4, "disagree": 0, "too_close_to_tell": 2}}, "HSE06-D3(BJ) against r²SCAN+rVV10": {"on_each_member's_sign": {"agree": 4, "disagree": 0}, "on_each_pair's_order": {"agree": 6, "disagree": 0}, "mean_difference": 0.0525, "mean_absolute_difference_as_percent_of_the_mean_size": 6.2, "mean_absolute_difference_in_changes_between_members_as_percent_of_their_mean_size": 11.3}, "rev-vdW-DF2 against r²SCAN+rVV10": {"on_each_member's_sign": {"agree": 4, "disagree": 0}, "on_each_pair's_order": {"agree": 6, "disagree": 0}, "mean_difference": 0.095, "mean_absolute_difference_as_percent_of_the_mean_size": 11.3, "mean_absolute_difference_in_changes_between_members_as_percent_of_their_mean_size": 17.5}, "ωB97M-V against r²SCAN+rVV10": {"on_each_member's_sign": {"agree": 4, "disagree": 0}, "on_each_pair's_order": {"agree": 5, "disagree": 0, "too_close_to_tell": 1}, "mean_difference": 0.06, "mean_absolute_difference_as_percent_of_the_mean_size": 7.1, "mean_absolute_difference_in_changes_between_members_as_percent_of_their_mean_size": 5.8}, "RPBE against r²SCAN+rVV10": {"on_each_member's_sign": {"agree": 4, "disagree": 0}, "on_each_pair's_order": {"agree": 5, "disagree": 0, "too_close_to_tell": 1}, "mean_difference": 0.512, "mean_absolute_difference_as_percent_of_the_mean_size": 60.8, "mean_absolute_difference_in_changes_between_members_as_percent_of_their_mean_size": 46.2}, "CCSD(T) on a cluster against r²SCAN+rVV10": {"on_each_member's_sign": {"agree": 2, "disagree": 0}, "on_each_pair's_order": {"agree": 1, "disagree": 0}, "mean_difference": 0.075, "mean_absolute_difference_as_percent_of_the_mean_size": 11.9, "mean_absolute_difference_in_changes_between_members_as_percent_of_their_mean_size": 3.8}}}, {"quantity": "the reaction energy, in eV", "methods_and_checks": [{"for": ["amorphous InGaZnO₄ with 6.9 OH per nm²", "hydroxylated monoclinic HfO₂(-111), with 2.3 terminal OH and 2.3 bridging OH per nm²"], "about": "Plane-wave PAW DFT on slabs in the DFT code, with no zero-point terms. A learned potential proposed the structures, r²SCAN+rVV10 converged them, and any other method is a single point on those. This sort of step missed our check against measurements. Against 4 measured apparent activation energies, of silanes with silica's OH and of water with Al–CH₃, with zero-point terms added, r²SCAN+rVV10 was off by 0.27 eV on average (31% of their mean size), and too low in 2. On the same structures the error was 0.26 eV (30%) in HSE06-D3(BJ), 0.28 eV (33%) in rev-vdW-DF2, 0.48 eV (56%) in RPBE. Of 5 differences over 0.3 eV between those cases, r²SCAN+rVV10 had the right sign in 3, and was off by 0.45 eV (55%) on average. One reference was measured in supercritical CO₂, and one is our slope through two measured rates. No barrier of a metal precursor, or on a nitride, was checked. As a rough test of energies, one molecule's ligand exchanges in r²SCAN+rVV10 released this share of a whole cycle's measured heat, which includes the film's condensation: 72% for Al₂O₃. RPBE has no dispersion term, so can put a state that dispersion binds, as it does a large adsorbed molecule, far too high. The methods' agreement is therefore also counted without it."}, {"for": ["amorphous SiO₂ with 4.1 OH per nm²", "α-cristobalite SiO₂(101) with 4.9 single silanols per nm²"], "about": "Plane-wave PAW DFT on slabs in the DFT code, with no zero-point terms. A learned potential proposed the structures, r²SCAN+rVV10 converged them, and any other method is a single point on those. This sort of step missed our check against measurements. Against 4 measured apparent activation energies, of silanes with silica's OH and of water with Al–CH₃, with zero-point terms added, r²SCAN+rVV10 was off by 0.27 eV on average (31% of their mean size), and too low in 2. On the same structures the error was 0.26 eV (30%) in HSE06-D3(BJ), 0.28 eV (33%) in rev-vdW-DF2, 0.48 eV (56%) in RPBE. Of 5 differences over 0.3 eV between those cases, r²SCAN+rVV10 had the right sign in 3, and was off by 0.45 eV (55%) on average. One reference was measured in supercritical CO₂, and one is our slope through two measured rates. No barrier of a metal precursor, or on a nitride, was checked. As a rough test of energies, one molecule's ligand exchanges in r²SCAN+rVV10 released this share of a whole cycle's measured heat, which includes the film's condensation: 72% for Al₂O₃. RPBE has no dispersion term, so can put a state that dispersion binds, as it does a large adsorbed molecule, far too high. The methods' agreement is therefore also counted without it. A value “on a cluster” is a hybrid's on the slab, corrected to the named method on a cluster that is cut from it, and so isn't independent of that hybrid's."}], "members": [{"member": "amorphous InGaZnO₄ with 6.9 OH per nm²", "note": "It lies at whichever site of one amorphous patch its own search chose, so a difference from another member can be that of their sites.", "r²SCAN+rVV10": -0.41, "HSE06-D3(BJ)": -0.24, "rev-vdW-DF2": -0.34, "RPBE": -0.71, "ωB97M-V": -0.38}, {"member": "amorphous SiO₂ with 4.1 OH per nm²", "note": "Its own record lists a doubt. It lies at whichever site of one amorphous patch its own search chose, so a difference from another member can be that of their sites.", "r²SCAN+rVV10": -0.23, "CCSD(T) on a cluster": -0.21, "HSE06-D3(BJ)": -0.14, "rev-vdW-DF2": -0.2, "RPBE": -0.59, "ωB97M-V": -0.2}, {"member": "hydroxylated monoclinic HfO₂(-111), with 2.3 terminal OH and 2.3 bridging OH per nm²", "note": "Its own record lists a doubt.", "r²SCAN+rVV10": -0.53, "HSE06-D3(BJ)": -0.32, "rev-vdW-DF2": -0.51, "RPBE": -1.11, "ωB97M-V": -0.48}, {"member": "α-cristobalite SiO₂(101) with 4.9 single silanols per nm²", "note": "Its own record lists a doubt.", "r²SCAN+rVV10": -0.34, "CCSD(T) on a cluster": -0.32, "HSE06-D3(BJ)": -0.27, "rev-vdW-DF2": -0.31, "RPBE": -0.69, "ωB97M-V": -0.32}], "agreement": {"margin": 0.03, "all methods but RPBE and CCSD(T) on a cluster": {"on_each_member's_sign": {"agree": 4, "disagree": 0}, "on_each_pair's_order": {"agree": 5, "disagree": 0, "too_close_to_tell": 1}}, "all methods": {"on_each_member's_sign": {"agree": 4, "disagree": 0}, "on_each_pair's_order": {"agree": 5, "disagree": 0, "too_close_to_tell": 1}}, "HSE06-D3(BJ) against r²SCAN+rVV10": {"on_each_member's_sign": {"agree": 4, "disagree": 0}, "on_each_pair's_order": {"agree": 5, "disagree": 0, "too_close_to_tell": 1}, "mean_difference": 0.135, "mean_absolute_difference_as_percent_of_the_mean_size": 35.8, "mean_absolute_difference_in_changes_between_members_as_percent_of_their_mean_size": 51.5}, "rev-vdW-DF2 against r²SCAN+rVV10": {"on_each_member's_sign": {"agree": 4, "disagree": 0}, "on_each_pair's_order": {"agree": 5, "disagree": 0, "too_close_to_tell": 1}, "mean_difference": 0.0375, "mean_absolute_difference_as_percent_of_the_mean_size": 9.9, "mean_absolute_difference_in_changes_between_members_as_percent_of_their_mean_size": 15.5}, "ωB97M-V against r²SCAN+rVV10": {"on_each_member's_sign": {"agree": 4, "disagree": 0}, "on_each_pair's_order": {"agree": 6, "disagree": 0}, "mean_difference": 0.0325, "mean_absolute_difference_as_percent_of_the_mean_size": 8.6, "mean_absolute_difference_in_changes_between_members_as_percent_of_their_mean_size": 9.3}, "RPBE against r²SCAN+rVV10": {"on_each_member's_sign": {"agree": 4, "disagree": 0}, "on_each_pair's_order": {"agree": 5, "disagree": 0, "too_close_to_tell": 1}, "mean_difference": -0.397, "mean_absolute_difference_as_percent_of_the_mean_size": 105.3, "mean_absolute_difference_in_changes_between_members_as_percent_of_their_mean_size": 87.6}, "CCSD(T) on a cluster against r²SCAN+rVV10": {"on_each_member's_sign": {"agree": 2, "disagree": 0}, "on_each_pair's_order": {"agree": 1, "disagree": 0}, "mean_difference": 0.02, "mean_absolute_difference_as_percent_of_the_mean_size": 7.0, "mean_absolute_difference_in_changes_between_members_as_percent_of_their_mean_size": 0.0}}}]}